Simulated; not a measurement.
{"material": "amorphous Hf₀.₆Ti₀.₄O₂ on Si", "family": "amorphous insulators on silicon, germanium and other cubic channels", "design": {"channel": "Si", "host": "Hf", "guest": "Ti", "share": 0.4, "nitrogen": 0}, "what": "one periodic stack of amorphous Hf₀.₆Ti₀.₄O₂ and Si(001), with two interfaces", "formula": "Hf22Ti15O90Si88", "method": "A stack is periodic, with two abrupt interfaces on Si(001), and has no native oxide, interlayer, hydrogen or fixed charge. The insulator has just enough extra anions to take the electrons of the faces' cut bonds. The insulator was melted and quenched between the faces by the learned potential PET-MAD, with every mass set to 25 u, under restraints that keep the channel whole, its back bonds free of anions, the anions apart and the film unpolarised. Then r²SCAN relaxed it for up to about eight steps at one k-point, with the channel's inner planes held, and lined up the two sides by the potentials at their atoms. The insulator's edges are medians over 6 cells of the glass alone, which PET-MAD quenched and r²SCAN relaxed. They are from PBE0 with 1/ε∞ of exact exchange, in one snapshot of PET-MAD's zero-point and 300 K vibrations. The channel's edges are HSE06's at r²SCAN's lattice, with the valence edge raised as spin–orbit coupling raises r²SCAN's. The code is our DFT code, but for the channel's lattice and spin–orbit shift and the glass's ε∞, which are VASP's.", "check_against_measurements": {"summary": "This method failed its check, against internal photoemission from one group on 12 channels and photoemission from seven groups on silicon. Between channels, a change in the insulator's conduction edge over the channel's valence edge was 0.68 eV off (root mean square), where 0.5 was allowed and predicting no change gives 0.70. A change of insulator was 0.69 eV off for electrons, against 0.64, and 0.87 for holes, against 0.92. Without silica, both were about twice as far off as predicting no change. Against internal photoemission, the conduction edges of insulators other than silica lay 0.5 eV too low on silicon, on average, and 0.5 eV too high on germanium. Barriers for holes were 0.7 eV too high on average, and Al₂O₃'s and HfO₂'s on silicon 0.9 to 2.3 eV too high. Nine of the alloy channels weren't compared, SiGe among them. The channel's gap, which the barrier for electrons subtracts, is unchecked, as are the density, the permittivity and the bonds.", "properties": {}}, "caveats": ["The potential feels no long-range field, and it sets where the ions near the interface end up, and so the interface's dipole. Melting eight pairs again in r²SCAN moved their mean barriers by up to 0.7 eV, and the standard errors leave that out.", "A stack has a gap if r²SCAN gives it over 0.3 eV at its one k-point. The others are averaged in, and the mean is unsound if they are the majority.", "By our own rule, a cell is partly crystallised if its cations' strongest Bragg peak is over half a perfect crystal's. Glassy ones have 0.15 to 0.4 of it, and some lie between.", "The hybrid's gaps of these glasses can miss those of real films by about 2 eV either way. Silica's is 9.9 eV against a measured 8.9 (Afanas'ev and Stesmans, 2000)."], "against_photoemission": "This very pair wasn't compared. In the check's HfO₂ on Si, the insulator's conduction edge over the channel's valence edge is 0.65 eV below the median of 3 series of measurements (whose values span 0.1 eV), and the barrier for holes is 1.12 eV above the median of 6 series of measurements (whose values span 0.6 eV). In the check's Hf₀.₇Si₀.₃O₂ on Si, the insulator's conduction edge over the channel's valence edge is 0.37 eV below the median of 2 series of measurements (whose values span 0.5 eV), and the barrier for holes is 1.20 eV above the median of 2 series of measurements (whose values span 0.6 eV). In the check's Hf₀.₉Si₀.₁O₂ on Si, the insulator's conduction edge over the channel's valence edge is 0.25 eV below one group's measured value, and the barrier for holes is 0.63 eV above one group's measured value. This design may miss by another amount.", "this_stack": {"electron_barrier_ev": 0.522, "hole_barrier_ev": 3.693, "r2scan_gap_at_one_k_point_ev": 0.126}, "mean_of_all_stacks": {"electron_barrier_ev": 0.725, "hole_barrier_ev": 3.49, "percent_with_a_gap": 60.0}, "partly_crystallised": false, "strongest_bragg_peak_of_the_cations": 0.229, "mean_atom_of_the_channel_faces": {"bonds_to_insulator_anions": 2.0, "bonds_to_insulator_cations": 0.0, "bonds_along_the_face": 0.0, "share_with_under_four_bonds": 0.0}, "largest_force_left_ev_angstrom": 0.127, "quench_ps": 13.8, "structure_from_learned_potential": {"lattice_angstrom": [[10.88, 0.0, 0.0], [0.0, 10.88, 0.0], [0.0, 0.0, 32.024]], "sites_fractional": [["Si", 0.9751, 0.9863, 0.4207], ["Si", 0.2865, 0.2864, 0.4265], ["Si", 0.0297, 0.5199, 0.4237], ["Si", 0.232, 0.7276, 0.4268], ["Si", 0.5357, 0.007, 0.4272], ["Si", 0.725, 0.2279, 0.4255], ["Si", 0.477, 0.5069, 0.4268], ["Si", 0.7892, 0.7637, 0.4292], ["Si", 0.1348, 0.3756, 0.3823], ["Si", 0.3841, 0.1241, 0.3876], ["Si", 0.1282, 0.8766, 0.3844], ["Si", 0.3686, 0.6288, 0.3798], ["Si", 0.6225, 0.3843, 0.3869], ["Si", 0.8677, 0.1282, 0.3803], ["Si", 0.6369, 0.8666, 0.3839], ["Si", 0.8831, 0.6238, 0.3829], ["Si", 0.0019, 0.252, 0.3407], ["Si", 0.2541, 0.0038, 0.3425], ["Si", 0.0037, 0.7528, 0.3401], ["Si", 0.2502, 0.5007, 0.3379], ["Si", 0.5023, 0.253, 0.3421], ["Si", 0.7488, 0.9975, 0.3389], ["Si", 0.5022, 0.7519, 0.3405], ["Si", 0.7508, 0.5005, 0.3418], ["Si", 0.125, 0.125, 0.2973], ["Si", 0.375, 0.375, 0.2973], ["Si", 0.125, 0.625, 0.2973], ["Si", 0.375, 0.875, 0.2973], ["Si", 0.625, 0.125, 0.2973], ["Si", 0.875, 0.375, 0.2973], ["Si", 0.625, 0.625, 0.2973], ["Si", 0.875, 0.875, 0.2973], ["Si", 0.0, 0.0, 0.2548], ["Si", 0.25, 0.25, 0.2548], ["Si", 0.0, 0.5, 0.2548], ["Si", 0.25, 0.75, 0.2548], ["Si", 0.5, 0.0, 0.2548], ["Si", 0.75, 0.25, 0.2548], ["Si", 0.5, 0.5, 0.2548], ["Si", 0.75, 0.75, 0.2548], ["Si", 0.125, 0.375, 0.2123], ["Si", 0.375, 0.125, 0.2123], ["Si", 0.125, 0.875, 0.2123], ["Si", 0.375, 0.625, 0.2123], ["Si", 0.625, 0.375, 0.2123], ["Si", 0.875, 0.125, 0.2123], ["Si", 0.625, 0.875, 0.2123], ["Si", 0.875, 0.625, 0.2123], ["Si", 0.0, 0.25, 0.1699], ["Si", 0.25, 0.0, 0.1699], ["Si", 0.0, 0.75, 0.1699], ["Si", 0.25, 0.5, 0.1699], ["Si", 0.5, 0.25, 0.1699], ["Si", 0.75, 0.0, 0.1699], ["Si", 0.5, 0.75, 0.1699], ["Si", 0.75, 0.5, 0.1699], ["Si", 0.125, 0.125, 0.1274], ["Si", 0.375, 0.375, 0.1274], ["Si", 0.125, 0.625, 0.1274], ["Si", 0.375, 0.875, 0.1274], ["Si", 0.625, 0.125, 0.1274], ["Si", 0.875, 0.375, 0.1274], ["Si", 0.625, 0.625, 0.1274], ["Si", 0.875, 0.875, 0.1274], ["Si", 0.9969, 0.0016, 0.0826], ["Si", 0.2484, 0.2494, 0.0844], ["Si", 0.9991, 0.5048, 0.0849], ["Si", 0.2432, 0.7518, 0.0855], ["Si", 0.5005, 0.003, 0.0833], ["Si", 0.7461, 0.2486, 0.0846], ["Si", 0.4986, 0.5035, 0.0862], ["Si", 0.7467, 0.7518, 0.0842], ["Si", 0.1206, 0.3758, 0.0435], ["Si", 0.3741, 0.129, 0.0401], ["Si", 0.118, 0.8682, 0.0401], ["Si", 0.3687, 0.6255, 0.0456], ["Si", 0.6164, 0.3746, 0.044], ["Si", 0.8659, 0.1257, 0.0397], ["Si", 0.6198, 0.8714, 0.0402], ["Si", 0.8751, 0.6311, 0.0417], ["Si", 0.9748, 0.2757, 0.0009], ["Si", 0.2673, 0.9756, 0.0026], ["Si", 0.9668, 0.7731, 0.9931], ["Si", 0.2566, 0.4923, 0.0027], ["Si", 0.4667, 0.2878, 0.998], ["Si", 0.7567, 0.9812, 0.9968], ["Si", 0.467, 0.764, 0.001], ["Si", 0.7667, 0.4795, 0.0063], ["Ti", 0.652, 0.9573, 0.8997], ["O", 0.2533, 0.5353, 0.6966], ["O", 0.8484, 0.7206, 0.6561], ["O", 0.6089, 0.5384, 0.7922], ["O", 0.9847, 0.7283, 0.9436], ["O", 0.8775, 0.6972, 0.5698], ["O", 0.6375, 0.6019, 0.6096], ["Hf", 0.0387, 0.7354, 0.7987], ["O", 0.7297, 0.5896, 0.7045], ["Hf", 0.0237, 0.0746, 0.8271], ["Hf", 0.1068, 0.1529, 0.5025], ["O", 0.2609, 0.0477, 0.7354], ["O", 0.854, 0.1779, 0.8163], ["O", 0.1167, 0.8189, 0.5743], ["O", 0.0347, 0.2362, 0.8676], ["O", 0.0178, 0.0608, 0.4619], ["O", 0.9539, 0.9211, 0.6336], ["Hf", 0.3945, 0.4924, 0.848], ["Hf", 0.5459, 0.761, 0.6052], ["O", 0.6942, 0.0184, 0.9523], ["Ti", 0.8695, 0.2904, 0.8676], ["O", 0.6084, 0.7219, 0.5403], ["Hf", 0.1269, 0.1265, 0.9178], ["Ti", 0.7228, 0.7662, 0.7011], ["Hf", 0.1098, 0.187, 0.7261], ["O", 0.5091, 0.6009, 0.4649], ["O", 0.0364, 0.0058, 0.8838], ["O", 0.3993, 0.8125, 0.5506], ["O", 0.6891, 0.2617, 0.7582], ["O", 0.4998, 0.9197, 0.8844], ["O", 0.9856, 0.2674, 0.5283], ["Hf", 0.6372, 0.1691, 0.8128], ["O", 0.9324, 0.4394, 0.8474], ["O", 0.7867, 0.3001, 0.9145], ["O", 0.6689, 0.9072, 0.6053], ["Hf", 0.7647, 0.5241, 0.8245], ["O", 0.2014, 0.027, 0.9614], ["Ti", 0.8802, 0.3724, 0.502], ["O", 0.438, 0.0956, 0.6825], ["O", 0.9581, 0.911, 0.8088], ["O", 0.6388, 0.1271, 0.8752], ["O", 0.3552, 0.5358, 0.7854], ["O", 0.5116, 0.923, 0.4686], ["O", 0.682, 0.0153, 0.7877], ["O", 0.4545, 0.1467, 0.7966], ["O", 0.7914, 0.9358, 0.692], ["O", 0.6279, 0.1207, 0.4401], ["Ti", 0.2647, 0.8814, 0.7599], ["Ti", 0.3492, 0.4616, 0.7328], ["Hf", 0.8598, 0.7483, 0.8865], ["O", 0.3022, 0.7661, 0.4692], ["O", 0.7621, 0.5936, 0.8841], ["O", 0.3582, 0.3887, 0.987], ["Ti", 0.8588, 0.2858, 0.7634], ["O", 0.6445, 0.773, 0.7581], ["Hf", 0.6389, 0.4497, 0.7329], ["O", 0.2027, 0.8241, 0.8142], ["O", 0.1267, 0.6255, 0.4394], ["O", 0.7851, 0.2791, 0.4686], ["O", 0.25, 0.5434, 0.8789], ["O", 0.2646, 0.2953, 0.7387], ["O", 0.0851, 0.5508, 0.7938], ["O", 0.4918, 0.5666, 0.7222], ["O", 0.8922, 0.4142, 0.6282], ["Hf", 0.6029, 0.3103, 0.9005], ["O", 0.8726, 0.3828, 0.9918], ["O", 0.484, 0.3427, 0.7252], ["Ti", 0.9923, 0.7665, 0.608], ["O", 0.8722, 0.8883, 0.9874], ["O", 0.5962, 0.7803, 0.6691], ["O", 0.7951, 0.1442, 0.633], ["O", 0.1527, 0.1677, 0.6674], ["Hf", 0.2769, 0.0375, 0.661], ["O", 0.2887, 0.1624, 0.8899], ["Ti", 0.3212, 0.2037, 0.8376], ["O", 0.2232, 0.2461, 0.4702], ["Ti", 0.838, 0.2878, 0.6582], ["O", 0.7697, 0.7078, 0.4761], ["O", 0.8805, 0.8803, 0.4371], ["O", 0.3715, 0.8745, 0.9894], ["O", 0.3479, 0.7643, 0.7285], ["O", 0.1918, 0.5715, 0.9663], ["O", 0.7085, 0.3783, 0.676], ["Hf", 0.4721, 0.764, 0.4948], ["O", 0.0116, 0.0345, 0.736], ["O", 0.0367, 0.2856, 0.7805], ["O", 0.7841, 0.4869, 0.5288], ["O", 0.845, 0.6961, 0.8191], ["O", 0.7097, 0.3457, 0.8414], ["O", 0.5392, 0.4965, 0.8955], ["Ti", 0.2562, 0.9034, 0.5618], ["O", 0.0339, 0.7025, 0.8656], ["Hf", 0.252, 0.7086, 0.6727], ["Ti", 0.7869, 0.9768, 0.636], ["O", 0.0327, 0.2296, 0.9573], ["O", 0.2041, 0.0231, 0.5274], ["O", 0.2479, 0.3559, 0.829], ["O", 0.3077, 0.9998, 0.6031], ["O", 0.9275, 0.2608, 0.7099], ["O", 0.4995, 0.6918, 0.9579], ["O", 0.7013, 0.537, 0.9649], ["O", 0.767, 0.8945, 0.8593], ["Hf", 0.9894, 0.8848, 0.702], ["O", 0.4667, 0.3117, 0.8537], ["O", 0.4137, 0.8735, 0.7913], ["O", 0.2001, 0.1014, 0.8136], ["O", 0.453, 0.6789, 0.8391], ["O", 0.8273, 0.4469, 0.7675], ["O", 0.3771, 0.734, 0.6312], ["Hf", 0.7757, 0.554, 0.6439], ["O", 0.9735, 0.4575, 0.4657], ["O", 0.3849, 0.3933, 0.4408], ["O", 0.1795, 0.889, 0.6768], ["O", 0.1157, 0.7914, 0.7431], ["O", 0.7031, 0.7845, 0.9237], ["O", 0.0861, 0.6839, 0.6447], ["Hf", 0.3659, 0.8324, 0.8535], ["Ti", 0.7616, 0.6527, 0.531], ["Hf", 0.7778, 0.8653, 0.7924], ["O", 0.8849, 0.7887, 0.7445], ["Hf", 0.4801, 0.692, 0.7711], ["O", 0.2641, 0.8004, 0.9032], ["Ti", 0.6238, 0.6261, 0.9266], ["Hf", 0.4099, 0.1764, 0.7356], ["O", 0.5301, 0.2576, 0.9535], ["Ti", 0.0854, 0.4077, 0.8187], ["Hf", 0.1567, 0.6648, 0.9128]]}, "structure_after_r2scan": {"lattice_angstrom": [[10.88, 0.0, 0.0], [0.0, 10.88, 0.0], [0.0, 0.0, 32.024]], "sites_fractional": [["Si", 0.9788, 0.9842, 0.4205], ["Si", 0.2886, 0.2873, 0.4242], ["Si", 0.0348, 0.5215, 0.4225], ["Si", 0.2378, 0.727, 0.4262], ["Si", 0.5399, 0.0067, 0.4261], ["Si", 0.7284, 0.2266, 0.4242], ["Si", 0.4814, 0.5038, 0.425], ["Si", 0.7909, 0.7645, 0.4276], ["Si", 0.1366, 0.3763, 0.3813], ["Si", 0.3856, 0.1227, 0.3876], ["Si", 0.132, 0.8763, 0.3847], ["Si", 0.3725, 0.6283, 0.3793], ["Si", 0.6259, 0.3824, 0.3862], ["Si", 0.8723, 0.1272, 0.3803], ["Si", 0.639, 0.8666, 0.3832], ["Si", 0.8853, 0.6234, 0.3826], ["Si", 0.003, 0.2525, 0.3402], ["Si", 0.2551, 0.004, 0.3421], ["Si", 0.0054, 0.7536, 0.3401], ["Si", 0.2516, 0.5023, 0.3374], ["Si", 0.5031, 0.2523, 0.3418], ["Si", 0.7511, 0.9985, 0.3386], ["Si", 0.5036, 0.7526, 0.34], ["Si", 0.7522, 0.5007, 0.3413], ["Si", 0.125, 0.125, 0.2973], ["Si", 0.375, 0.375, 0.2973], ["Si", 0.125, 0.625, 0.2973], ["Si", 0.375, 0.875, 0.2973], ["Si", 0.625, 0.125, 0.2973], ["Si", 0.875, 0.375, 0.2973], ["Si", 0.625, 0.625, 0.2973], ["Si", 0.875, 0.875, 0.2973], ["Si", 0.0, 0.0, 0.2548], ["Si", 0.25, 0.25, 0.2548], ["Si", 0.0, 0.5, 0.2548], ["Si", 0.25, 0.75, 0.2548], ["Si", 0.5, 0.0, 0.2548], ["Si", 0.75, 0.25, 0.2548], ["Si", 0.5, 0.5, 0.2548], ["Si", 0.75, 0.75, 0.2548], ["Si", 0.125, 0.375, 0.2123], ["Si", 0.375, 0.125, 0.2123], ["Si", 0.125, 0.875, 0.2123], ["Si", 0.375, 0.625, 0.2123], ["Si", 0.625, 0.375, 0.2123], ["Si", 0.875, 0.125, 0.2123], ["Si", 0.625, 0.875, 0.2123], ["Si", 0.875, 0.625, 0.2123], ["Si", 0.0, 0.25, 0.1699], ["Si", 0.25, 0.0, 0.1699], ["Si", 0.0, 0.75, 0.1699], ["Si", 0.25, 0.5, 0.1699], ["Si", 0.5, 0.25, 0.1699], ["Si", 0.75, 0.0, 0.1699], ["Si", 0.5, 0.75, 0.1699], ["Si", 0.75, 0.5, 0.1699], ["Si", 0.125, 0.125, 0.1274], ["Si", 0.375, 0.375, 0.1274], ["Si", 0.125, 0.625, 0.1274], ["Si", 0.375, 0.875, 0.1274], ["Si", 0.625, 0.125, 0.1274], ["Si", 0.875, 0.375, 0.1274], ["Si", 0.625, 0.625, 0.1274], ["Si", 0.875, 0.875, 0.1274], ["Si", 0.9964, 0.0006, 0.0822], ["Si", 0.2484, 0.2491, 0.0847], ["Si", 0.9989, 0.5042, 0.0848], ["Si", 0.2424, 0.7514, 0.0852], ["Si", 0.5008, 0.002, 0.0837], ["Si", 0.7468, 0.2474, 0.0845], ["Si", 0.4989, 0.5025, 0.0859], ["Si", 0.7471, 0.7511, 0.0846], ["Si", 0.1198, 0.3744, 0.0436], ["Si", 0.3738, 0.1268, 0.0406], ["Si", 0.1164, 0.8673, 0.0388], ["Si", 0.3661, 0.6223, 0.0453], ["Si", 0.6165, 0.3724, 0.0436], ["Si", 0.8652, 0.1236, 0.0387], ["Si", 0.6197, 0.8695, 0.0405], ["Si", 0.8719, 0.6284, 0.0414], ["Si", 0.9752, 0.2745, 0.0012], ["Si", 0.2698, 0.9734, 0.0027], ["Si", 0.963, 0.769, 0.9936], ["Si", 0.2571, 0.4865, 0.0024], ["Si", 0.4669, 0.2832, 0.9988], ["Si", 0.7556, 0.9768, 0.9967], ["Si", 0.4661, 0.7616, 0.0024], ["Si", 0.7659, 0.4757, 0.0053], ["Ti", 0.6449, 0.9513, 0.9006], ["O", 0.2633, 0.5194, 0.6927], ["O", 0.8792, 0.7148, 0.6659], ["O", 0.6122, 0.5359, 0.7908], ["O", 0.9808, 0.7173, 0.944], ["O", 0.8901, 0.7005, 0.5681], ["O", 0.6706, 0.6041, 0.6132], ["Hf", 0.032, 0.7425, 0.7995], ["O", 0.7325, 0.5896, 0.7056], ["Hf", 0.0227, 0.0783, 0.8295], ["Hf", 0.1137, 0.1532, 0.5013], ["O", 0.2787, 0.0296, 0.7337], ["O", 0.8567, 0.1804, 0.8188], ["O", 0.1295, 0.8207, 0.5636], ["O", 0.0354, 0.2369, 0.8703], ["O", 0.0253, 0.0551, 0.4623], ["O", 0.9682, 0.9122, 0.6299], ["Hf", 0.3837, 0.4799, 0.8467], ["Hf", 0.5669, 0.7537, 0.6049], ["O", 0.6882, 0.0142, 0.9523], ["Ti", 0.8713, 0.2938, 0.8699], ["O", 0.6169, 0.7081, 0.5413], ["Hf", 0.1341, 0.1274, 0.9183], ["Ti", 0.7282, 0.7656, 0.7038], ["Hf", 0.1212, 0.1706, 0.7335], ["O", 0.5169, 0.5969, 0.4633], ["O", 0.0476, 0.0046, 0.8845], ["O", 0.4162, 0.8178, 0.5494], ["O", 0.6967, 0.2653, 0.7603], ["O", 0.4951, 0.9116, 0.8811], ["O", 0.991, 0.2668, 0.5269], ["Hf", 0.6378, 0.1728, 0.8135], ["O", 0.9323, 0.4438, 0.8497], ["O", 0.7824, 0.295, 0.9154], ["O", 0.6877, 0.9024, 0.604], ["Hf", 0.7654, 0.5238, 0.8243], ["O", 0.2133, 0.0273, 0.9599], ["Ti", 0.8866, 0.3712, 0.5006], ["O", 0.4415, 0.0873, 0.6775], ["O", 0.9534, 0.9193, 0.8094], ["O", 0.6328, 0.1246, 0.8751], ["O", 0.3618, 0.5175, 0.7831], ["O", 0.5191, 0.9194, 0.4673], ["O", 0.685, 0.0207, 0.7873], ["O", 0.4591, 0.1384, 0.7936], ["O", 0.8017, 0.9316, 0.6888], ["O", 0.6318, 0.1198, 0.4396], ["Ti", 0.264, 0.865, 0.7558], ["Ti", 0.3593, 0.4472, 0.7294], ["Hf", 0.851, 0.7448, 0.8884], ["O", 0.3113, 0.7641, 0.4687], ["O", 0.7505, 0.5915, 0.8835], ["O", 0.3588, 0.3835, 0.9864], ["Ti", 0.8721, 0.2908, 0.7657], ["O", 0.6433, 0.7733, 0.7589], ["Hf", 0.6473, 0.4435, 0.7321], ["O", 0.1979, 0.8299, 0.8129], ["O", 0.1316, 0.6261, 0.439], ["O", 0.7895, 0.2802, 0.4672], ["O", 0.2121, 0.5189, 0.8705], ["O", 0.2827, 0.2806, 0.7383], ["O", 0.0814, 0.5582, 0.795], ["O", 0.498, 0.5566, 0.7206], ["O", 0.9218, 0.4115, 0.6329], ["Hf", 0.5989, 0.3044, 0.9008], ["O", 0.8746, 0.3826, 0.99], ["O", 0.4975, 0.3325, 0.7196], ["Ti", 0.0168, 0.7671, 0.5998], ["O", 0.8687, 0.8831, 0.9838], ["O", 0.6085, 0.7821, 0.6693], ["O", 0.8192, 0.1446, 0.6324], ["O", 0.1605, 0.1601, 0.6732], ["Hf", 0.2757, 0.0273, 0.6621], ["O", 0.2875, 0.1436, 0.8815], ["Ti", 0.3225, 0.1946, 0.8308], ["O", 0.2194, 0.2496, 0.4673], ["Ti", 0.8623, 0.2838, 0.6604], ["O", 0.7692, 0.7078, 0.4749], ["O", 0.8826, 0.8799, 0.4371], ["O", 0.3734, 0.8724, 0.9885], ["O", 0.3495, 0.7452, 0.7264], ["O", 0.1952, 0.5564, 0.9627], ["O", 0.7326, 0.3764, 0.6774], ["Hf", 0.4815, 0.7601, 0.4931], ["O", 0.0241, 0.0172, 0.7317], ["O", 0.0405, 0.2966, 0.7837], ["O", 0.7932, 0.486, 0.5291], ["O", 0.8393, 0.6986, 0.8207], ["O", 0.7103, 0.3477, 0.843], ["O", 0.5238, 0.4887, 0.8957], ["Ti", 0.2725, 0.9081, 0.557], ["O", 0.0261, 0.7083, 0.8657], ["Hf", 0.2656, 0.6909, 0.6677], ["Ti", 0.8054, 0.976, 0.6338], ["O", 0.0377, 0.2281, 0.9579], ["O", 0.2302, 0.0355, 0.5247], ["O", 0.2524, 0.3451, 0.8244], ["O", 0.3014, 0.9898, 0.6037], ["O", 0.9391, 0.2511, 0.7138], ["O", 0.4974, 0.6859, 0.9594], ["O", 0.6972, 0.5273, 0.9628], ["O", 0.7663, 0.8967, 0.8614], ["Hf", 0.9937, 0.8637, 0.6995], ["O", 0.4676, 0.3048, 0.8502], ["O", 0.4111, 0.8557, 0.7892], ["O", 0.1858, 0.1115, 0.8025], ["O", 0.4395, 0.6653, 0.838], ["O", 0.8334, 0.4511, 0.7675], ["O", 0.3982, 0.715, 0.6294], ["Hf", 0.805, 0.5535, 0.6485], ["O", 0.978, 0.4598, 0.4649], ["O", 0.3866, 0.3929, 0.4395], ["O", 0.1893, 0.8683, 0.6773], ["O", 0.1135, 0.7741, 0.7427], ["O", 0.6915, 0.7807, 0.923], ["O", 0.109, 0.6729, 0.6339], ["Hf", 0.3601, 0.8237, 0.8518], ["Ti", 0.7722, 0.6502, 0.5294], ["Hf", 0.7745, 0.8689, 0.7944], ["O", 0.8834, 0.7944, 0.7474], ["Hf", 0.4817, 0.68, 0.7701], ["O", 0.2658, 0.7707, 0.9009], ["Ti", 0.6133, 0.6175, 0.9264], ["Hf", 0.4268, 0.1661, 0.7313], ["O", 0.5262, 0.2512, 0.9532], ["Ti", 0.0939, 0.4256, 0.8247], ["Hf", 0.1453, 0.6491, 0.9116]]}, "definitions": "The barrier for holes is the channel's valence edge less the insulator's, and that for electrons is the insulator's conduction edge less the channel's. By our own rule, the glass's valence edge passes over one filled level for every 20 anions, which in oxides usually puts it 0.2 to 0.7 eV under the highest, and with nitrogen can put it further. Its conduction edge passes over up to as many empty levels that are spread over fewer than ten atoms.", "run_times": ["r²SCAN and HSE06 on the channel's crystal in our DFT code (8 atoms): 26 s on 16 vCPUs (Intel Xeon).", "melt, quench and vibrations of the glass with PET-MAD, 6 runs (105 atoms): 1,919 to 3,175 s each on 4 vCPUs (AMD EPYC).", "r²SCAN relaxation of the glass in our DFT code, 6 runs (105 atoms): 136 to 359 s each on 16 vCPUs (AMD EPYC).", "levels of the glass in our DFT code, once with HSE06 and twice with dielectric-dependent PBE0, 6 runs (105 atoms): 445 to 846 s each on 16 vCPUs (AMD EPYC, Intel Xeon).", "melt and quench of the insulator on the channel with PET-MAD, 10 runs (215 atoms): 458 to 1,498 s each on 16 vCPUs (AMD EPYC, Intel Xeon).", "r²SCAN relaxation of the stack in our DFT code, 10 runs (215 atoms): 150 to 654 s each on 16 vCPUs (AMD EPYC, Intel Xeon)."]}